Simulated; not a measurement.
{"formula": "Ag7AsS6", "space_group": "P2_13", "property": "relaxed structure and ground state", "method": {"name": "BEEF-vdW", "program": "VASP 6.6.1", "in_general": "The crystal is relaxed with density functional theory in VASP, a plane-wave PAW code, using BEEF-vdW, a nonlocal van der Waals functional that was trained on molecules, solids and surfaces, with spin. DFT starts from a learned potential's guess (PET-MAD or PET-OMat) where that lies near the starting structure, and from the starting structure too where the guess goes far. A few collinear magnetic orders are tried wherever a moment survives, and the relaxation keeps the starting symmetry unless such an order lowers it. All this is at 0 K, for perfectly ordered crystals, without zero-point energy, spin–orbit coupling or a Hubbard U. VASP gives the energies, forces and stresses, and our own optimiser moves the atoms and the cell, with the stress corrected for the finite cutoff."}, "structure": {"cell": {"a": 10.762}, "sites": [["Ag", "4a", 0.3524, 0.3524, 0.3524], ["Ag", "12b", 0.0144, 0.2788, 0.0101], ["Ag", "12b", 0.0726, 0.8966, 0.7373], ["As", "4a", 0.746, 0.746, 0.746], ["S", "4a", 0.2218, 0.2218, 0.2218], ["S", "4a", 0.484, 0.484, 0.484], ["S", "4a", 0.8657, 0.8657, 0.8657], ["S", "12b", 0.1325, 0.1226, 0.8646]], "relaxed_in": "BEEF-vdW", "starting_structure": "a measured one from the Crystallography Open Database", "before_relaxation": {"space_group": "P2_13", "cell": {"a": 10.475}, "sites": [["Ag", "4a", 0.354, 0.354, 0.354], ["Ag", "12b", 0.009, 0.2733, 0.0185], ["Ag", "12b", 0.0746, 0.9034, 0.7349], ["As", "4a", 0.7527, 0.7527, 0.7527], ["S", "4a", 0.2202, 0.2202, 0.2202], ["S", "4a", 0.4868, 0.4868, 0.4868], ["S", "4a", 0.8736, 0.8736, 0.8736], ["S", "12b", 0.1234, 0.1279, 0.8575]]}}, "values": {"volume_Å3_per_atom": 22.26, "density_g_per_cm3": 5.45, "formation_energy_eV_per_atom": -0.085, "band_gap_eV": 0.61, "least_direct_gap_eV": 0.61, "magnetic_order": "none"}, "measured": ["Measured at an unlisted temperature: a = 10.475 Å (Pertlik, Journal of Solid State Chemistry, 1994; COD 9012202). The relaxed volume is 8.4% larger. In the measured cell, the relaxed fractional coordinates put every atom within 0.15 Å of its measured place."], "notes_on_the_results": {"notes": ["Relaxed Ag₇AsS₆: space group P2_13, 56 atoms in the primitive cell, 22.26 Å³ per atom, 5.45 g/cm³", "Neighbours: Ag1 has 2 S at 2.43 and 2.45 Å (180° apart) and 3 Ag at 3.06 Å. Ag2 has 4 S (3 at 2.56 to 2.63 and 1 at 3.25 Å) and 2 Ag at 3.05 and 3.09 Å [AgS₄, with angles of 88 to 132°]. Ag3 has 4 S at 2.56 to 2.87 Å and 3 Ag (1 at 3.05, 1 at 3.06 and 1 at 3.09 Å) [AgS₄, with angles of 93 to 134°]. As has 4 S (3 at 2.21 and 1 at 2.23 Å) [AsS₄ tetrahedron]. S1 has 7 Ag (1 at 2.43, 3 at 2.56 and 3 at 3.25 Å). S2 has 7 Ag (1 at 2.45, 3 at 2.57 and 3 at 2.87 Å). S3 and S4 have 1 As at 2.21 to 2.23 Å and 3 Ag at 2.56 to 2.86 Å.", "Formation energy: −0.085 eV per atom, from fcc Ag (space group Fm-3m), grey As (space group R-3m) and orthorhombic S₈ (space group Fddd).", "Magnetism: no moments survive from a start with parallel spins.", "Band gap (BEEF-vdW): 0.61 eV, direct, at Γ."]}, "run_times": {"this_calculation": ["The learned potential PET-MAD, first guess at the structure, which DFT may not use (56 atoms): 13 s on 4 vCPUs (AMD EPYC).", "VASP, BEEF-vdW single point, 3 runs (56 atoms): from 8.6 min (4 k-points, spin-polarised, light settings) to 13 min (16 k-points) on 32 vCPUs, summing to 34 min.", "The learned potential PET-OMat, finite-difference Hessian to precondition DFT's relaxation (56 atoms): 20 s on 4 vCPUs (Intel Xeon).", "VASP, BEEF-vdW relaxation (56 atoms, 3×3×3 k-mesh, 3 steps): 26 min on 32 vCPUs (AMD EPYC).", "VASP, BEEF-vdW single point with band energies (56 atoms, 3×3×3 k-mesh, bands at 45 k-points): 84 min on 32 vCPUs (Intel Xeon).", "Together these used 77 vCPU-hours."]}}